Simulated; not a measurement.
{"series": "ZrO2 with 4 Si on cation sites, in a cell of 32 formula units, stress-free", "what_changes": "the dopants' arrangement", "about": "These values are gathered from the members' own records, and the series may have further members that aren't given here. A pair of members is compared in the methods that have both. The methods disagree on it if two put it in opposite orders, each by more than any stated margin, and it's otherwise too close to tell if one is within that margin. Signs are counted likewise. A percentage is null where the mean size is within the margin. Agreement between methods doesn't show that they're right.", "quantities": [{"quantity": "the monoclinic (P2₁/c) phase's energy over the polar phase's, in meV per formula unit", "methods_and_checks": ["DFT, from structures that the learned potential PET-MAD proposed. Each semilocal functional has its own relaxations, and any other method is a single point on those of r²SCAN+rVV10. The nearest checks against measurements follow, for r²SCAN+rVV10. The tetragonal phase's energy over the monoclinic's at 0 K, against the heats of that change in hot HfO2 and ZrO2: 28% too high on 2 values (mark 30%); the change is 98% off. This missed our marks. Whether the dopants with which one lab found a high remanent polarisation (Y, La, Sr, Ba, Nd, Sm and Er) favour polar over monoclinic HfO2, at 6.25%, more than those with a low one (Al, Ga, In, Mg, Co and Ni): 42 of 42 pairs go the right way. This met our marks. The order within either group wasn't tested. Which way HfO2's phases move with more Y, Sr, Ba, Mg or Ce, against experiment: 5 of 6 go the right way. This met our marks. The wrong one is Mg's."], "members": [{"member": "in quasi-random arrangement 1", "note": "No value, as the polar phase relaxed to a structure nearer to the tetragonal phase."}, {"member": "in quasi-random arrangement 2", "note": "Its own record lists a doubt. The cell that is listed as the polar phase is strongly distorted, and lies 28% of the way to the tetragonal phase. The cell that is listed as the monoclinic phase is strongly distorted, and lies 25% of the way to the polar phase.", "r²SCAN+rVV10": -16.1, "r²SCAN": -24.2, "PBEsol": -36.7, "LDA": -30.5, "HSE06": -35.9}, {"member": "in quasi-random arrangement 3", "note": "No value, as the polar phase relaxed to a structure nearer to the tetragonal phase."}, {"member": "clustered on neighbouring sites", "note": "No value, as the polar phase relaxed to a structure nearer to the tetragonal phase."}, {"member": "filling adjacent cation planes in turn, normal to the polar phase's a axis", "r²SCAN+rVV10": -15.2, "r²SCAN": -33.3, "PBEsol": -24.6, "LDA": -7.8, "HSE06": -45.3}, {"member": "filling adjacent cation planes in turn, normal to the polar phase's b axis", "note": "No value, as the polar phase relaxed to a structure nearer to the tetragonal phase."}, {"member": "filling adjacent cation planes in turn, normal to the polar phase's c axis", "note": "No value, as the polar phase relaxed to a structure nearer to the tetragonal phase."}], "agreement": {"margin": 2.0, "all methods": {"on_each_member's_sign": {"agree": 2, "disagree": 0}, "on_each_pair's_order": {"agree": 0, "disagree": 1}}, "r²SCAN against r²SCAN+rVV10": {"on_each_member's_sign": {"agree": 2, "disagree": 0}, "on_each_pair's_order": {"agree": 0, "disagree": 0, "too_close_to_tell": 1}, "mean_difference": -13.1, "mean_absolute_difference_as_percent_of_the_mean_size": 83.7, "mean_absolute_difference_in_changes_between_members_as_percent_of_their_mean_size": null}, "PBEsol against r²SCAN+rVV10": {"on_each_member's_sign": {"agree": 2, "disagree": 0}, "on_each_pair's_order": {"agree": 0, "disagree": 0, "too_close_to_tell": 1}, "mean_difference": -15.0, "mean_absolute_difference_as_percent_of_the_mean_size": 95.8, "mean_absolute_difference_in_changes_between_members_as_percent_of_their_mean_size": null}, "LDA against r²SCAN+rVV10": {"on_each_member's_sign": {"agree": 2, "disagree": 0}, "on_each_pair's_order": {"agree": 0, "disagree": 0, "too_close_to_tell": 1}, "mean_difference": -3.5, "mean_absolute_difference_as_percent_of_the_mean_size": 69.6, "mean_absolute_difference_in_changes_between_members_as_percent_of_their_mean_size": null}, "HSE06 against r²SCAN+rVV10": {"on_each_member's_sign": {"agree": 2, "disagree": 0}, "on_each_pair's_order": {"agree": 0, "disagree": 0, "too_close_to_tell": 1}, "mean_difference": -24.9, "mean_absolute_difference_as_percent_of_the_mean_size": 159.4, "mean_absolute_difference_in_changes_between_members_as_percent_of_their_mean_size": null}}}, {"quantity": "the tetragonal (P4₂/nmc) phase's energy over the polar phase's, in meV per formula unit", "methods_and_checks": ["DFT, from structures that the learned potential PET-MAD proposed. Each semilocal functional has its own relaxations, and any other method is a single point on those of r²SCAN+rVV10. The nearest checks against measurements follow, for r²SCAN+rVV10. The tetragonal phase's energy over the monoclinic's at 0 K, against the heats of that change in hot HfO2 and ZrO2: 28% too high on 2 values (mark 30%); the change is 98% off. This missed our marks. Whether the dopants with which one lab found a high remanent polarisation (Y, La, Sr, Ba, Nd, Sm and Er) favour polar over monoclinic HfO2, at 6.25%, more than those with a low one (Al, Ga, In, Mg, Co and Ni): 42 of 42 pairs go the right way. This met our marks. The order within either group wasn't tested. Which way HfO2's phases move with more Y, Sr, Ba, Mg or Ce, against experiment: 5 of 6 go the right way. This met our marks. The wrong one is Mg's."], "members": [{"member": "in quasi-random arrangement 1", "note": "No value, as the polar phase relaxed to a structure nearer to the tetragonal phase."}, {"member": "in quasi-random arrangement 2", "note": "Its own record lists a doubt. The cell that is listed as the polar phase is strongly distorted, and lies 28% of the way to the tetragonal phase.", "r²SCAN+rVV10": -73.1, "r²SCAN": -66.1, "PBEsol": -65.8, "LDA": -81.5, "HSE06": -63.2}, {"member": "in quasi-random arrangement 3", "note": "No value, as the polar phase relaxed to a structure nearer to the tetragonal phase."}, {"member": "clustered on neighbouring sites", "note": "No value, as the polar phase relaxed to a structure nearer to the tetragonal phase."}, {"member": "filling adjacent cation planes in turn, normal to the polar phase's a axis", "note": "Its own record lists a doubt. The cell that is listed as tetragonal is so only on average. It has distorted with the cell's own period, and only 50% of the Hf and Zr that could have eight bonds keep them. An undistorted tetragonal phase would lie higher.", "r²SCAN+rVV10": -56.5, "r²SCAN": -61.3, "PBEsol": -39.3, "LDA": -41.4, "HSE06": -58.3}, {"member": "filling adjacent cation planes in turn, normal to the polar phase's b axis", "note": "No value, as the polar phase relaxed to a structure nearer to the tetragonal phase."}, {"member": "filling adjacent cation planes in turn, normal to the polar phase's c axis", "note": "No value, as the polar phase relaxed to a structure nearer to the tetragonal phase."}], "agreement": {"margin": 2.0, "all methods": {"on_each_member's_sign": {"agree": 2, "disagree": 0}, "on_each_pair's_order": {"agree": 1, "disagree": 0}}, "r²SCAN against r²SCAN+rVV10": {"on_each_member's_sign": {"agree": 2, "disagree": 0}, "on_each_pair's_order": {"agree": 1, "disagree": 0}, "mean_difference": 1.1, "mean_absolute_difference_as_percent_of_the_mean_size": 9.1, "mean_absolute_difference_in_changes_between_members_as_percent_of_their_mean_size": 71.1}, "PBEsol against r²SCAN+rVV10": {"on_each_member's_sign": {"agree": 2, "disagree": 0}, "on_each_pair's_order": {"agree": 1, "disagree": 0}, "mean_difference": 12.2, "mean_absolute_difference_as_percent_of_the_mean_size": 18.9, "mean_absolute_difference_in_changes_between_members_as_percent_of_their_mean_size": 59.6}, "LDA against r²SCAN+rVV10": {"on_each_member's_sign": {"agree": 2, "disagree": 0}, "on_each_pair's_order": {"agree": 1, "disagree": 0}, "mean_difference": 3.35, "mean_absolute_difference_as_percent_of_the_mean_size": 18.1, "mean_absolute_difference_in_changes_between_members_as_percent_of_their_mean_size": 141.6}, "HSE06 against r²SCAN+rVV10": {"on_each_member's_sign": {"agree": 2, "disagree": 0}, "on_each_pair's_order": {"agree": 1, "disagree": 0}, "mean_difference": 4.05, "mean_absolute_difference_as_percent_of_the_mean_size": 9.0, "mean_absolute_difference_in_changes_between_members_as_percent_of_their_mean_size": 70.5}}}, {"quantity": "the polar phase's gap, in eV", "methods_and_checks": ["DFT, from structures that the learned potential PET-MAD proposed. Each semilocal functional has its own relaxations, and any other method is a single point on those of r²SCAN+rVV10. The gap counts a defect's level. The nearest checks against measurements follow. The HSE06 gap, against a film of Hf0.5Zr0.5O2: 6% too high on 1 value (mark 10%). This met our marks."], "members": [{"member": "in quasi-random arrangement 1", "note": "No value, as the polar phase relaxed to a structure nearer to the tetragonal phase."}, {"member": "in quasi-random arrangement 2", "note": "Its own record lists a doubt. The cell that is listed as the polar phase is strongly distorted, and lies 28% of the way to the tetragonal phase.", "r²SCAN+rVV10": 4.32, "r²SCAN": 4.35, "PBEsol": 3.81, "LDA": 3.8, "HSE06": 5.45}, {"member": "in quasi-random arrangement 3", "note": "No value, as the polar phase relaxed to a structure nearer to the tetragonal phase."}, {"member": "clustered on neighbouring sites", "note": "No value, as the polar phase relaxed to a structure nearer to the tetragonal phase."}, {"member": "filling adjacent cation planes in turn, normal to the polar phase's a axis", "r²SCAN+rVV10": 3.99, "r²SCAN": 3.98, "PBEsol": 3.49, "LDA": 3.51, "HSE06": 5.14}, {"member": "filling adjacent cation planes in turn, normal to the polar phase's b axis", "note": "No value, as the polar phase relaxed to a structure nearer to the tetragonal phase."}, {"member": "filling adjacent cation planes in turn, normal to the polar phase's c axis", "note": "No value, as the polar phase relaxed to a structure nearer to the tetragonal phase."}], "agreement": {"margin": 0.03, "all methods": {"on_each_member's_sign": {"agree": 2, "disagree": 0}, "on_each_pair's_order": {"agree": 1, "disagree": 0}}, "r²SCAN against r²SCAN+rVV10": {"on_each_member's_sign": {"agree": 2, "disagree": 0}, "on_each_pair's_order": {"agree": 1, "disagree": 0}, "mean_difference": 0.01, "mean_absolute_difference_as_percent_of_the_mean_size": 0.5, "mean_absolute_difference_in_changes_between_members_as_percent_of_their_mean_size": 12.1}, "PBEsol against r²SCAN+rVV10": {"on_each_member's_sign": {"agree": 2, "disagree": 0}, "on_each_pair's_order": {"agree": 1, "disagree": 0}, "mean_difference": -0.505, "mean_absolute_difference_as_percent_of_the_mean_size": 12.2, "mean_absolute_difference_in_changes_between_members_as_percent_of_their_mean_size": 3.0}, "LDA against r²SCAN+rVV10": {"on_each_member's_sign": {"agree": 2, "disagree": 0}, "on_each_pair's_order": {"agree": 1, "disagree": 0}, "mean_difference": -0.5, "mean_absolute_difference_as_percent_of_the_mean_size": 12.0, "mean_absolute_difference_in_changes_between_members_as_percent_of_their_mean_size": 12.1}, "HSE06 against r²SCAN+rVV10": {"on_each_member's_sign": {"agree": 2, "disagree": 0}, "on_each_pair's_order": {"agree": 1, "disagree": 0}, "mean_difference": 1.14, "mean_absolute_difference_as_percent_of_the_mean_size": 27.4, "mean_absolute_difference_in_changes_between_members_as_percent_of_their_mean_size": 6.1}}}]}